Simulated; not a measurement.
{"material": "amorphous Lu₀.₆Ta₀.₄O₁.₉ on monolayer WSe₂", "family": "amorphous insulators on monolayer channels", "design": {"channel": "WSe2", "host": "Lu", "guest": "Ta", "share": 0.4, "nitrogen": 0}, "what": "one cell of amorphous Lu₀.₆Ta₀.₄O₁.₉", "formula": "Lu20Ta14O65", "method": "Quenched from the melt with the learned potential PET-MAD, which also gave the vibrations, and relaxed with its cell in r²SCAN (our DFT code). The gap with vibrations is from one snapshot, so its difference from the gap at rest is noisy. A gap is at Γ. It passes over one filled level for every 20 anions, and up to as many empty ones that are spread over fewer than ten atoms. The optical permittivity is from r²SCAN in VASP.", "check_against_measurements": {"summary": "This method failed its check, against 20 barriers for holes by photoemission on MoS₂ and WS₂ of one or more layers. A change of insulator was 1.31 eV off (root mean square), where 0.5 was allowed and predicting no change gives 1.28. The values were 1.0 eV off, and the worst, one each of TiO₂ and ZnO, 2.5 eV. Three changes of channel on silica were 0.95 eV off, against 0.57. Six conduction edges by internal photoemission were from 0.4 eV too low to 1.4 eV too high. These figures are from before hydrogen was tethered to the anions in the melt. The channel's gap, which the barrier for electrons subtracts, is unchecked, as are the density, the permittivity and the bonds.", "properties": {}}, "caveats": ["By our own rule, a cell is partly crystallised if its cations' strongest Bragg peak is over half a perfect crystal's. Glassy ones have 0.15 to 0.4 of it, and some lie between.", "The hybrid's gaps of these glasses can miss those of real films by about 2 eV either way. Silica's is 9.9 eV against a measured 8.9 (Afanas'ev and Stesmans, 2000)."], "quench_ps": 14.7, "partly_crystallised": false, "density_g_cm3": 8.54, "optical_permittivity_zz": 3.807, "gap_ev": {"r2scan": 4.021, "hse06": 5.177, "dielectric_dependent_pbe0": 6.065, "dielectric_dependent_pbe0_with_vibrations": 5.944}, "cations": {"Lu": {"anions_around": 6.7, "median_bond_angstrom": 2.267}, "Ta": {"anions_around": 5.786, "median_bond_angstrom": 1.969}}, "largest_force_left_ev_angstrom": 0.036, "structure_from_learned_potential": {"lattice_angstrom": [[11.114, 0.0, 0.0], [0.0, 11.114, 0.0], [0.0, 0.0, 11.114]], "sites_fractional": [["O", 0.4912, 0.0943, 0.5042], ["Lu", 0.9012, 0.5291, 0.2304], ["Lu", 0.2261, 0.4997, 0.2681], ["Lu", 0.8653, 0.0543, 0.6314], ["O", 0.5632, 0.3796, 0.1386], ["O", 0.8779, 0.6582, 0.3887], ["O", 0.7521, 0.9576, 0.4569], ["Lu", 0.7121, 0.2582, 0.0911], ["Lu", 0.027, 0.3216, 0.0668], ["Ta", 0.1644, 0.7181, 0.0971], ["O", 0.0526, 0.9128, 0.5188], ["O", 0.8513, 0.3858, 0.0922], ["Lu", 0.6137, 0.4963, 0.7156], ["Ta", 0.7678, 0.0989, 0.3322], ["O", 0.2669, 0.0278, 0.485], ["O", 0.9243, 0.4162, 0.4087], ["O", 0.0347, 0.4492, 0.9113], ["O", 0.2106, 0.1197, 0.7442], ["Lu", 0.9014, 0.8358, 0.4252], ["O", 0.8355, 0.1357, 0.1777], ["Ta", 0.39, 0.7338, 0.7175], ["Lu", 0.4279, 0.4674, 0.0265], ["O", 0.8599, 0.8777, 0.2204], ["O", 0.7096, 0.3067, 0.8979], ["O", 0.0666, 0.429, 0.2104], ["O", 0.4437, 0.8426, 0.5985], ["O", 0.4579, 0.0857, 0.7974], ["O", 0.9476, 0.0482, 0.3463], ["O", 0.1625, 0.6637, 0.9279], ["Lu", 0.6328, 0.2492, 0.5582], ["O", 0.0214, 0.6579, 0.1428], ["O", 0.5927, 0.432, 0.4969], ["Ta", 0.705, 0.8201, 0.1827], ["O", 0.4159, 0.2771, 0.958], ["O", 0.6643, 0.2474, 0.3099], ["O", 0.3096, 0.883, 0.8], ["O", 0.8491, 0.8551, 0.6359], ["Lu", 0.3511, 0.0121, 0.6584], ["O", 0.7617, 0.389, 0.6511], ["O", 0.3578, 0.1232, 0.2535], ["O", 0.5328, 0.6261, 0.088], ["O", 0.0069, 0.9846, 0.7837], ["Ta", 0.3429, 0.1824, 0.4287], ["O", 0.7912, 0.1753, 0.4891], ["O", 0.0246, 0.4675, 0.6744], ["O", 0.6125, 0.7608, 0.31], ["Lu", 0.8653, 0.4, 0.8127], ["O", 0.225, 0.685, 0.7086], ["O", 0.7588, 0.5738, 0.8502], ["Lu", 0.385, 0.456, 0.5173], ["O", 0.1772, 0.2177, 0.3936], ["O", 0.4387, 0.3125, 0.3791], ["Ta", 0.0607, 0.1354, 0.8369], ["O", 0.7292, 0.7997, 0.8606], ["O", 0.6006, 0.8499, 0.052], ["O", 0.1397, 0.1678, 0.1466], ["O", 0.1043, 0.8755, 0.03], ["O", 0.5251, 0.3112, 0.7252], ["O", 0.226, 0.7063, 0.2639], ["Lu", 0.5607, 0.9158, 0.433], ["O", 0.7266, 0.6413, 0.627], ["O", 0.9794, 0.1303, 0.9863], ["O", 0.9476, 0.228, 0.7612], ["O", 0.2939, 0.5852, 0.0971], ["O", 0.6977, 0.1222, 0.7138], ["Lu", 0.1202, 0.8289, 0.832], ["Ta", 0.6018, 0.187, 0.8366], ["Ta", 0.6358, 0.6688, 0.9559], ["Ta", 0.5734, 0.4112, 0.3043], ["O", 0.1502, 0.9627, 0.2711], ["Lu", 0.3275, 0.2721, 0.7855], ["Ta", 0.8206, 0.7275, 0.7403], ["O", 0.4066, 0.8857, 0.3164], ["Lu", 0.7865, 0.5164, 0.4844], ["O", 0.5435, 0.5327, 0.8883], ["Lu", 0.0629, 0.3554, 0.5089], ["O", 0.7107, 0.5031, 0.3019], ["Lu", 0.4245, 0.7025, 0.2253], ["O", 0.6433, 0.9959, 0.2645], ["O", 0.4982, 0.7549, 0.8521], ["Lu", 0.4657, 0.9404, 0.9427], ["O", 0.7569, 0.6821, 0.0927], ["O", 0.3403, 0.8315, 0.0932], ["O", 0.0241, 0.1548, 0.5555], ["O", 0.3109, 0.3571, 0.1582], ["O", 0.2623, 0.4523, 0.7869], ["O", 0.3286, 0.2718, 0.5802], ["Ta", 0.1211, 0.542, 0.796], ["O", 0.6111, 0.1016, 0.9812], ["O", 0.3441, 0.0463, 0.0478], ["O", 0.2103, 0.4702, 0.4572], ["Ta", 0.3061, 0.9605, 0.2072], ["Ta", 0.2898, 0.2112, 0.0798], ["Lu", 0.9978, 0.0151, 0.1447], ["O", 0.1842, 0.2442, 0.9358], ["O", 0.4498, 0.5899, 0.6467], ["O", 0.9843, 0.6892, 0.7777], ["O", 0.4393, 0.5308, 0.3251], ["Ta", 0.0943, 0.0543, 0.4414]]}, "structure_after_r2scan": {"lattice_angstrom": [[11.066, 0.04, 0.193], [0.04, 11.177, -0.124], [0.193, -0.124, 11.123]], "sites_fractional": [["O", 0.492, 0.0932, 0.5002], ["Lu", 0.9044, 0.5279, 0.2326], ["Lu", 0.2302, 0.4978, 0.2745], ["Lu", 0.8551, 0.055, 0.6321], ["O", 0.5695, 0.3723, 0.15], ["O", 0.8791, 0.6543, 0.392], ["O", 0.7488, 0.9609, 0.4595], ["Lu", 0.717, 0.2569, 0.0913], ["Lu", 0.0336, 0.3255, 0.0619], ["Ta", 0.1665, 0.7116, 0.0965], ["O", 0.0535, 0.9018, 0.5044], ["O", 0.8549, 0.3848, 0.0895], ["Lu", 0.6098, 0.5006, 0.7146], ["Ta", 0.7677, 0.1014, 0.3352], ["O", 0.2674, 0.0243, 0.4828], ["O", 0.928, 0.4115, 0.4063], ["O", 0.0382, 0.4488, 0.9023], ["O", 0.2088, 0.1177, 0.7495], ["Lu", 0.8973, 0.8327, 0.4218], ["O", 0.8354, 0.1353, 0.1791], ["Ta", 0.3909, 0.7399, 0.7158], ["Lu", 0.443, 0.4635, 0.0374], ["O", 0.862, 0.8782, 0.2199], ["O", 0.7041, 0.3131, 0.9019], ["O", 0.0726, 0.4331, 0.2051], ["O", 0.4466, 0.8448, 0.5948], ["O", 0.457, 0.0878, 0.7934], ["O", 0.9501, 0.0524, 0.3457], ["O", 0.1626, 0.6566, 0.9258], ["Lu", 0.6306, 0.2498, 0.558], ["O", 0.0193, 0.6592, 0.1433], ["O", 0.5886, 0.4343, 0.5031], ["Ta", 0.7051, 0.828, 0.1794], ["O", 0.4274, 0.2775, 0.9508], ["O", 0.6616, 0.2445, 0.3272], ["O", 0.3086, 0.8873, 0.7992], ["O", 0.8492, 0.8552, 0.6316], ["Lu", 0.3512, 0.0158, 0.655], ["O", 0.7611, 0.3899, 0.6517], ["O", 0.3638, 0.1243, 0.2518], ["O", 0.5403, 0.6251, 0.092], ["O", 0.0035, 0.9801, 0.7855], ["Ta", 0.3445, 0.1787, 0.4263], ["O", 0.7956, 0.1749, 0.4938], ["O", 0.0106, 0.4725, 0.6704], ["O", 0.6164, 0.7618, 0.3066], ["Lu", 0.8611, 0.4033, 0.8132], ["O", 0.2259, 0.6878, 0.7084], ["O", 0.7584, 0.5798, 0.8482], ["Lu", 0.3677, 0.4444, 0.548], ["O", 0.1777, 0.2128, 0.3972], ["O", 0.4313, 0.3184, 0.3905], ["Ta", 0.0545, 0.1308, 0.8342], ["O", 0.7289, 0.8063, 0.8571], ["O", 0.5948, 0.8521, 0.0524], ["O", 0.1423, 0.171, 0.1486], ["O", 0.1037, 0.8698, 0.0319], ["O", 0.5184, 0.3191, 0.7237], ["O", 0.2245, 0.6978, 0.2642], ["Lu", 0.5602, 0.9154, 0.4333], ["O", 0.7269, 0.6427, 0.6284], ["O", 0.9858, 0.1296, 0.9903], ["O", 0.941, 0.227, 0.7675], ["O", 0.2976, 0.5799, 0.0928], ["O", 0.6907, 0.1317, 0.7148], ["Lu", 0.1209, 0.8269, 0.838], ["Ta", 0.5911, 0.1981, 0.8425], ["Ta", 0.6345, 0.6748, 0.9543], ["Ta", 0.5694, 0.4156, 0.3162], ["O", 0.1546, 0.9644, 0.2669], ["Lu", 0.3226, 0.2729, 0.7866], ["Ta", 0.822, 0.7304, 0.7369], ["O", 0.4097, 0.8865, 0.3135], ["Lu", 0.7881, 0.5122, 0.4873], ["O", 0.5401, 0.5378, 0.8892], ["Lu", 0.0572, 0.3473, 0.5113], ["O", 0.7129, 0.4991, 0.3075], ["Lu", 0.4251, 0.7039, 0.2263], ["O", 0.6463, 0.9957, 0.2645], ["O", 0.4985, 0.7582, 0.8485], ["Lu", 0.4725, 0.9445, 0.9343], ["O", 0.7586, 0.6928, 0.0816], ["O", 0.3372, 0.8282, 0.093], ["O", 0.0237, 0.1437, 0.5629], ["O", 0.3175, 0.3539, 0.1599], ["O", 0.2537, 0.4472, 0.7411], ["O", 0.3247, 0.2546, 0.5876], ["Ta", 0.116, 0.5447, 0.7844], ["O", 0.6106, 0.1024, 0.9768], ["O", 0.3491, 0.0461, 0.0467], ["O", 0.2069, 0.4613, 0.4627], ["Ta", 0.3127, 0.9609, 0.2049], ["Ta", 0.2916, 0.2108, 0.0792], ["Lu", 0.0016, 0.0152, 0.1457], ["O", 0.1903, 0.25, 0.939], ["O", 0.4499, 0.5933, 0.6487], ["O", 0.9866, 0.6923, 0.7754], ["O", 0.4402, 0.5344, 0.3207], ["Ta", 0.095, 0.0471, 0.4407]]}, "run_times": ["r²SCAN and HSE06 on the channel in our DFT code, 2 runs (3 to 12 atoms): 24 to 45 s each on 16 vCPUs (AMD EPYC, Intel Xeon).", "melt, quench and vibrations of the glass with PET-MAD, 6 runs (99 atoms): 1,550 to 3,095 s each on 4 vCPUs (AMD EPYC).", "r²SCAN relaxation of the glass in our DFT code, 6 runs (99 atoms): 196 to 558 s each on 16 vCPUs (AMD EPYC, Intel Xeon).", "levels of the glass in our DFT code, once with HSE06 and twice with dielectric-dependent PBE0, 6 runs (99 atoms): 344 to 641 s each on 16 vCPUs (AMD EPYC).", "melt and quench of the film with PET-MAD, 16 runs (128 atoms): 2,063 to 2,522 s each on 4 vCPUs (AMD EPYC).", "relaxation of the sheet on the film with PET-MAD and D3, 16 runs (164 atoms): 469 to 928 s each on 4 vCPUs (AMD EPYC).", "r²SCAN+rVV10 relaxation of the stack in our DFT code, 16 runs (164 atoms): 103 to 261 s each on 16 vCPUs (AMD EPYC)."]}